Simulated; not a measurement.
{"formula": "ZrMo2O8", "space_group": "C2/c", "property": "electronic permittivity and Born charges", "method": {"name": "HSE06 perturbation theory, with the ions held, on the structure from r²SCAN", "program": "dft", "known_error": "In our tests of HSE06 on 19 crystals without moments, the electronic permittivity was typically 2% from the measured one, and at worst 35% too low."}, "notes": ["Those differ slightly, which adds to the error of any difference between the runs, and can by itself fail a check.", "The indices and the reflectance, at normal incidence, hold well below the gap and above the vibrations, and the polarisability is by Clausius and Mossotti's relation. A single permittivity is a mean over directions, and the single index and the reflectance follow from the mean electronic permittivity. The principal indices are listed lowest first, and the birefringence is their spread.", "Tensors have x along a and y in the plane of a and b, and a Born tensor is that of the atom at its site's listed position, with a row for each direction of the field. An element's sites are numbered in the structure's order.", "The structure's stability wasn't tested in HSE06.", "The remaining notes are on the crystal's structure and ground state.", "In a wide-gap oxide of Ti, V, Nb, Ta, Mo or W, the gap in r²SCAN is typically 0 to 15% below the measured edge of absorption, by our tests."], "caution": "Some of these results are doubtful; see the notes after them.", "values": {"electronic_permittivity": 4.26, "refractive_index": 2.06, "principal_refractive_indices": [2.039, 2.049, 2.103], "birefringence": 0.064, "reflectance_below_the_gap": 0.121, "electronic_polarisability_Å3_per_formula_unit": 17.9, "electronic_permittivity_tensor": [[4.42, 0, 0], [0, 4.16, 0], [0, 0, 4.2]], "born_charges_e": [{"site": "Zr", "mean": 6.32, "tensor": [[7.2, 0, 1.01], [0, 6.12, 0], [0.46, 0, 5.65]]}, {"site": "Mo", "mean": 5.1, "tensor": [[5.14, 1.12, -0.29], [1.22, 5.02, 0.56], [-0.12, 0.96, 5.13]]}, {"site": "O1", "mean": -2.55, "tensor": [[-2.02, -1.14, -0.44], [-1.0, -2.72, -1.36], [-0.35, -1.54, -2.91]]}, {"site": "O2", "mean": -1.15, "tensor": [[-0.61, 0.27, -0.13], [0.34, -2.12, 0.51], [-0.2, 0.49, -0.71]]}, {"site": "O3", "mean": -2.23, "tensor": [[-4.27, -1.27, 0.29], [-1.34, -1.47, -0.02], [0.5, -0.11, -0.95]]}, {"site": "O4", "mean": -2.33, "tensor": [[-1.83, -1.03, 0.06], [-1.01, -1.77, -0.52], [-0.06, -0.68, -3.38]]}]}, "structure": {"cell": {"a": 11.479, "b": 7.92, "c": 7.48, "beta": 122.27}, "sites": [["Zr", "4e", 0, 0.0198, 0.25], ["Mo", "8f", 0.2171, 0.2782, 0.7584], ["O", "8f", 0.0938, 0.1135, 0.5805], ["O", "8f", 0.1323, 0.4619, 0.6656], ["O", "8f", 0.1465, 0.2035, 0.2871], ["O", "8f", 0.1537, 0.1645, 0.9384]], "relaxed_in": "r²SCAN", "starting_structure": "a measured one from the Crystallography Open Database"}, "ground_state": {"method": "r²SCAN", "program": "dft", "energy_above_hull_meV_per_atom": 0, "magnetic_order": "none"}, "notes_on_the_results": {"notes": ["The field's k-mesh was a little too coarse. So HSE06's response is corrected by two thirds of the change that r²SCAN shows from that mesh to a converged one, since HSE06's electronic permittivity changed by about that share in our tests. Uncorrected, the mean electronic permittivity is 4.22."]}, "run_times": {"this_property": ["HSE06 single point (22 atoms, 12 k-points): 12 s on 16 vCPUs (AMD EPYC).", "HSE06 DFPT permittivity and Born charges with their ground state (22 atoms, 12 k-points): 9.1 min on 16 vCPUs (AMD EPYC).", "r²SCAN DFPT permittivity and Born charges with their ground state (22 atoms, 12 k-points): 63 s on 16 vCPUs (AMD EPYC).", "r²SCAN DFPT permittivity and Born charges with their ground state (22 atoms, 36 k-points, 36-point k-mesh for the density and further k-points of its own for the field's response): 19 s on 16 vCPUs (AMD EPYC).", "Together these used 2.8 vCPU-hours."]}}